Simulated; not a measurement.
{"formula": "Co3Ni", "space_group": "I4/mmm", "property": "magnetic ground state among collinear orders", "method": {"name": "r²SCAN", "program": "dft", "known_error": "On metals of V to Ni other than oxides and halides in our tests, it told rightly whether a magnet has a net moment or is an antiferromagnet in 82 of 96, made strong magnets' net moments 14% too large on average, and gave moments to 13 of 22 that have no magnetic order. Its competing phases and elements may have used any of our builds. Put on one zero, their energies agreed within 0.13 meV per atom in nine of ten, but about one magnetic run in fifty ended in another state."}, "notes": ["The moments are spins alone, and a site's is that within a sphere whose radius is about 0.4 of its atom's shortest bond.", "A label such as Co1 counts that element's sites, in the structure's order.", "Moments that are too large can reverse the polarisation's sign, as they do in iron.", "r²SCAN puts the magnetic metals Cr, Fe and Co too low in energy beside many of their compounds, so one that has been made can seem unstable, most of all where that element is among its competing phases.", "In our tests r²SCAN made most magnetic metals' net moments too large, a few by over half. A weak moment can be several times too large, and even a large one may not be real."], "caution": "Some of these results are doubtful; see the notes after them.", "structure": {"cell": {"a": 3.516, "c": 6.919}, "sites": [["Co", "2a", 0, 0, 0], ["Co", "4d", 0, 0.5, 0.25], ["Ni", "2b", 0, 0, 0.5]], "relaxed_in": "r²SCAN", "starting_structure": "a calculated one from the Open Quantum Materials Database"}, "values": {"magnetic_order": "ferromagnetic", "kind_of_order_is_decided_in_this_method": true, "net_moment_μB_per_formula_unit": 6.23, "magnetisation_T": 1.7, "site_moments_μB": {"Co1": 1.93, "Co2": 2.01, "Ni": 0.7}, "spin_polarisation_at_fermi_level_percent": -61, "list_of_orders": [{"order": "parallel spins", "energy_meV_per_magnetic_atom": 0}, {"order": "spins opposed in half of the Co1–Co2 pairs at 2.47 Å and none of the Co2–Co2 pairs at 2.48 Å (0.1 μB on Ni)", "energy_meV_per_magnetic_atom": 189}, {"order": "spins opposed in 1/4 of the Co1–Co2 pairs at 2.47 Å, 1/4 of the Co2–Ni pairs at 2.47 Å and half of the Co2–Co2 pairs at 2.48 Å (0.3 μB on Ni)", "energy_meV_per_magnetic_atom": 193}]}, "ground_state": {"method": "r²SCAN", "program": "dft", "energy_above_hull_meV_per_atom": 17}, "notes_on_the_results": {"notes": ["By their coarse meshes of k-points, the list's energies can be several meV off.", "The polarisation is averaged over about 0.1 eV, and is negative since it favours the minority spin.", "The crystal lies 17 meV per atom above another structure of this formula, one from the Materials Project in space group P6_3/mmc.", "This is the lowest state found from 16 collinear starts. The list's distances and energies, per Co or Ni atom, are from rougher runs with fewer k-points, on the structure relaxed from parallel spins. With the two compared states relaxed and with the full k-points, the best other state (spins opposed in half of the Co1–Co2 pairs at 2.47 Å, half of Co2–Ni at 2.47 Å and none of Co2–Co2 at 2.48 Å) lies 168 meV per Co or Ni atom higher. The list leaves out further states, from +226 up.", "The best other state has relaxed into a structure that differs from the ground state's by a strain of up to 2.6% and shifts of up to 0.08 Å. A start with parallel spins that is relaxed from there reaches no clearly lower form."]}}